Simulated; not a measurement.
{"formula": "LaMg6Zn4", "space_group": "P-6m2", "property": "plasma frequency and Fermi velocity", "method": {"name": "r²SCAN", "program": "The DFT code and BoltzTraP2 26.3.1", "known_error": "In our tests on 28 metals, its plasma frequencies missed the measured ones by 13% in the median and were mostly too high, most of all in the magnets Fe and FeSn, at 1.7 and 2.6 times the measured."}, "notes": ["BoltzTraP2 interpolated the bands from 96 irreducible k-points. The sums over the Fermi surface are at 300 K, without spin–orbit coupling. The plasma frequency is Drude's, unscreened. All electrons are taken to have one mean free path λ, which isn't calculated. Correlations that make electrons heavier are left out."], "structure": {"cell": {"a": 7.628, "c": 4.474}, "sites": [["La", "1a", 0, 0, 0], ["Mg", "3j", 0.5321, 0.4679, 0], ["Mg", "3k", 0.2014, 0.7986, 0.5], ["Zn", "1c", "1/3", "2/3", 0], ["Zn", "3k", 0.788, 0.212, 0.5]], "relaxed_in": "r²SCAN", "starting_structure": "a calculated one from the Alexandria database"}, "values": {"plasma_frequency_eV": 4.6, "rms_fermi_velocity_1e5_m_per_s": 8.11, "resistivity_times_mean_free_path_1e-16_ohm_m2": 19.5, "lowest_plasma_frequency_eV": 4.03, "highest_plasma_frequency_eV": 5.57, "resistivity_times_mean_free_path_along_best_axis_1e-16_ohm_m2": 13.2, "resistivity_times_mean_free_path_along_worst_axis_1e-16_ohm_m2": 25.5}, "ground_state": {"method": "r²SCAN", "program": "dft", "energy_above_hull_meV_per_atom": 13, "magnetic_order": "none"}, "notes_on_the_results": {"notes": ["The plasma frequency is 4.03 eV in the ab plane and 5.57 along c, with a root mean square of 4.60. On their own k-mesh, these sums have 0.25 states per eV and atom at the Fermi level.", "The resistivity times λ is 25.5 × 10⁻¹⁶ Ω m² in the ab plane and 13.2 along c, with a harmonic mean of 19.5."]}, "run_times": {"this_property": ["r²SCAN single point with band energies (11 atoms, 225 k-points, bands at 42 k-points): 20 s on 4 vCPUs (AMD EPYC).", "r²SCAN single point with band energies, 2 runs (11 atoms, 225 k-points): 9 s (bands at 96 k-points) and 22 s (bands at 320 k-points) on 16 vCPUs (AMD EPYC).", "BoltzTraP2, band interpolation and Boltzmann transport, 2 runs (11 atoms, 6 bands): 7 s (42 irreducible k-points) and 7 s (96 irreducible k-points) on 4 vCPUs (AMD EPYC).", "Together these used 11 vCPU-minutes."]}}